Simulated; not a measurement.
{"formula": "KBe2(BO3)F2", "space_group": "R32", "property": "band gap under pressure", "method": {"name": "r²SCAN, from cells of slightly less and more volume with the shape and atoms relaxed, at 0 K", "program": "dft", "known_error": "In our tests of r²SCAN on nine mostly stiff crystals without moments, the gap's dE/d ln V was on average 1.0 eV from the measured one and its dE/dP 7 meV per GPa, though a soft crystal's error per GPa can be many times that."}, "notes": ["The remaining notes are on the crystal's structure and ground state.", "The gap in r²SCAN is typically 20 to 30% too narrow, by our tests."], "values": {"gap_slope_with_pressure_meV_per_GPa": 221, "gap_slope_with_log_volume_eV": -6.14, "least_direct_gap_slope_with_log_volume_eV": -6.2, "hydrostatic_bulk_modulus_GPa": 27.7}, "measured": ["The measured bulk modulus is 32 GPa, with its pressure derivative fixed at 4, at room temperature, by x-ray diffraction under pressure, on a powder (Yu et al., Scientific Reports, 2017).", "A bulk modulus that is fitted to volumes under pressure depends on how fast the fit lets it rise with pressure, and can be off by several per cent. At room temperature it also tends to lie below its value at 0 K.", "Measured: bulk modulus 32 GPa (synchrotron powder XRD to 9.7 GPa)."], "structure": {"cell": {"a": 4.425, "c": 18.535}, "sites": [["K", "3a", 0, 0, 0], ["Be", "6c", 0, 0, 0.1976], ["B", "3b", 0, 0, 0.5], ["O", "9e", 0.6906, 0, 0.5], ["F", "6c", 0, 0, 0.2797]], "relaxed_in": "r²SCAN", "starting_structure": "a measured one from the Crystallography Open Database"}, "ground_state": {"method": "r²SCAN", "program": "dft", "energy_above_hull_meV_per_atom": 0, "band_gap_eV": 6.95, "magnetic_order": "none"}, "notes_on_the_results": {"notes": ["With 2% less and more volume (steps of 0.02 in ln V), and the shape and atoms relaxed, the pressure changes by +0.56 and −0.55 GPa, which is a bulk modulus of 27.7 GPa. Each 1% of volume changes a by 0.03% and c by 0.93%.", "The r²SCAN gap changes by +124 meV when squeezed and by −122 meV when stretched, so dE/d ln V is −6.14 eV and dE/dP is 221.2 meV per GPa.", "The least direct gap changes by +125 meV when squeezed and by −123 meV when stretched, so its dE/d ln V is −6.20 eV and its dE/dP is 223.5 meV per GPa."]}, "run_times": {"this_property": ["r²SCAN relaxation in a fixed cell, 5 runs (9 atoms, 392 k-points): from 7 s (1 step) to 9 s (4 steps) on 16 vCPUs (AMD EPYC), summing to 38 s.", "r²SCAN single point with band energies, 3 runs (9 atoms, 108 k-points, bands at 40 k-points): 8 s each on 4 vCPUs (AMD EPYC), summing to 24 s.", "Together these used 12 vCPU-minutes."]}}